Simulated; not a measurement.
{"formula": "NaH3Se2O6", "space_group": "P2_1/c", "property": "the band gap in LAK, TASK, mTASK or HLE17, semilocal stand-ins for a hybrid", "method": {"name": "a meta-GGA made for gaps, starting from the crystal as relaxed in r²SCAN", "program": "VASP 6.6.1", "settings": {"functional": "LAK"}, "run_in": "LAK", "in_general": "Each meta-GGA is self-consistent on the ground state's structure and magnetic order, without spin–orbit coupling. Against measured gaps, our mean signed errors for s–p semiconductors and for insulators over 4.5 eV were: TASK +0.1 and −0.5 eV, mTASK +0.4 and +0.5, LAK −0.2 and −2.4, HLE17 −0.3 and −1.7, and r²SCAN −0.6 and −2.5. All were low for oxides with empty d shells, and TASK averaged −0.7 in oxides and fluorides. VASP gives the levels, and our own scripts find the band edges. Any check in GPAW calls Libxc through a wrapper of our own for LAK and HLE17, and makes some of its PAW files afresh.", "caveats": ["In the real crystal, each H lies in one of two places at random. Here a third of them lie midway between those places, and the rest in one of them."]}, "structure": {"cell": {"a": 5.804, "b": 4.853, "c": 11.564, "beta": 118.19}, "sites": [["Na", "2a", 0, 0, 0], ["H", "2b", 0.5, 0, 0], ["H", "4e", 0.2774, 0.0424, 0.6653], ["Se", "4e", 0.3274, 0.6195, 0.832], ["O", "4e", 0.1463, 0.7089, 0.1936], ["O", "4e", 0.332, 0.6741, 0.4531], ["O", "4e", 0.3519, 0.2099, 0.6415]], "relaxed_in": "r²SCAN", "starting_structure": "a calculated one from the Materials Cloud three-dimensional crystals database, as copied in the data set Massive Atomic Diversity"}, "values": {"band_gap_in_LAK_in_eV": 4.81, "excess_of_the_least_direct_gap_over_the_band_gap_in_LAK_in_eV": 0.15}, "notes_on_the_results": {"notes": ["Band gap in LAK, by VASP, on the structure that r²SCAN gave: 4.81 eV, indirect, from the zone-boundary point k = (0, 0.5, 0.5) to a point near k = (0.5, 0.21, 0). The least direct gap is 4.96 eV, at a point near k = (0.5, 0.25, 0). Here k is in the reciprocal axes of the conventional cell.", "Band gap in r²SCAN itself, by our DFT code in the ground state: 4.75 eV, indirect, from the zone-boundary point k = (0, 0.5, 0.5) to a point near k = (0.5, 0.2, 0)."]}, "run_times": {"this_calculation": ["VASP, LAK ground state and band-edge search (24 atoms, 36 k-points): 6.8 min on 16 vCPUs (AMD EPYC)."]}}